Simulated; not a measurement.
{"formula": "Mg5(BO3)3F", "space_group": "Pnma", "property": "point defect", "of": {"defect": "Cl on O's site", "site": ["O", "8d", 0.0079, 0.1352, 0.8112]}, "method": {"name": "HSE06 supercell at one k-point, with the atoms held where r²SCAN left them after a search in PBEsol, and corrected for its size", "program": "VASP 6.6.1, with our DFT code for the band gap and the permittivities, and pydefect 0.10.1 for the correction", "known_error": "Twenty donors' levels were 0.13 eV from measured ones on average, but the eight deeper than 0.1 eV were 0.3 off and the worst 1.2."}, "notes": ["Only the nearest neighbours are listed, so longer bonds may be left out.", "The remaining notes are on the crystal's structure and ground state.", "The gap in r²SCAN is typically 20 to 30% too narrow, by our tests."], "caution": "Some of these results are doubtful; see the notes after them.", "structure": {"cell": {"a": 10.046, "b": 14.822, "c": 4.528}, "sites": [["Mg", "4c", 0.0808, 0.25, 0.0027], ["Mg", "8d", 0.1312, 0.0571, 0.4996], ["Mg", "8d", 0.1515, 0.6487, 0.4891], ["B", "4c", 0.2223, 0.25, 0.4538], ["B", "8d", 0.0743, 0.576, 0.0354], ["O", "4c", 0.2537, 0.25, 0.7486], ["O", "8d", 0.0079, 0.1352, 0.8112], ["O", "8d", 0.0542, 0.5546, 0.7431], ["O", "8d", 0.1845, 0.5455, 0.194], ["O", "8d", 0.2007, 0.171, 0.2975], ["F", "4c", 0.4427, 0.25, 0.1849]], "relaxed_in": "r²SCAN", "starting_structure": "a calculated one from the Materials Project"}, "values": {"host_band_gap_eV": 7.27, "stable_charges": [1, -1], "transition_levels": [{"charges": "+1/-1", "above_valence_band_eV": 5.09, "below_conduction_band_eV": 2.18}]}, "ground_state": {"method": "r²SCAN", "program": "our DFT code", "energy_above_hull_meV_per_atom": 0, "magnetic_order": "none"}, "notes_on_the_results": {"notes": ["Charges from +1 to −1 were calculated, in a supercell of 144 atoms whose images lie 9.1 Å apart. There, at one mean-value k-point, away from Γ, VASP relaxed twelve defect structures with PBEsol, and then, with r²SCAN, the best at each charge that the defect held. A relaxation stops, often at its first step in the second functional, once it is predicted to gain under 4 meV more in the first or 8 meV in the second, and that gain is counted. One that runs out of steps may have up to 50 meV left. The size correction (after Kumagai and Oba) uses a static permittivity of 6.5 to 7.2 by axis. Of three sites it is on the one that is lowest at a charge of +1, by 0.58 and 0.81 eV in PBEsol. Its other charges were started only there, and on another site its levels may differ. Of the five sites that O has, only three were calculated.", "VASP then ran HSE06 on three of the defect's structures and on the perfect cell, with the atoms held. Those are the states that were stable in r²SCAN or might become so, and the hybrid hasn't tested any other charge. The valence-band top is the perfect cell's highest level, moved by r²SCAN's step from its k-point to the true top, and the gap of 7.3 eV is HSE06's by our DFT code.", "As the Fermi level rises through the gap, the defect's charge goes from +1 to −1. (+1/−1) lies 5.09 eV above the valence-band top and 2.18 eV below the conduction-band bottom. It takes more than one electron at once (negative U), and there the charge 0 lies 0.37 eV higher.", "Counting from the valence-band top, the study from r²SCAN's energies, in the same gap, has (+1/−1) at 5.11 eV.", "At a charge of +1, it has 1 B at 1.92 Å and 3 Mg at 2.32 to 2.45 Å, where O had 1 B at 1.39 Å and 3 Mg at 2.04 to 2.21 Å. At a charge of −1, it has 3 Mg at 2.24 to 2.39 Å and 1 B at 2.37 Å, where O had 1 B at 1.39 Å and 3 Mg at 2.04 to 2.21 Å, and lies 0.3 Å off the site, and one B atom has moved 0.8 Å away from the defect's site.", "HSE06 often makes so wide a gap too narrow, by a few tenths of an eV or, in the widest, by over 2 eV, so levels may lie further from one edge or both than is given, and one just inside the true gap may be missed."]}, "run_times": {"this_property": ["Our DFT code, r²SCAN single point (72 atoms, 16 k-points): 11 s on 16 vCPUs (AMD EPYC).", "Our DFT code, HSE06 single point with band energies (72 atoms, 8 k-points, bands at 1 k-point): 3.1 min on 32 vCPUs (AMD EPYC).", "Our DFT code, r²SCAN single point with band energies (72 atoms, 32 k-points, bands at 4 k-points): 20 s on 16 vCPUs (AMD EPYC).", "Our DFT code, r²SCAN DFPT Γ-point phonons, permittivity and Born charges with their ground state (72 atoms, 16 k-points, further k-points of its own for the field's response): 5.1 min on 16 vCPUs (AMD EPYC).", "pydefect, finite-size charge corrections, 13 runs: 2 to 4 s each on 4 vCPUs (AMD EPYC), summing to 44 s.", "Its runs, timed or not, include those on the perfect crystal, and the semilocal search for the defect's structures."]}}